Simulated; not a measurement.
{"formula": "Tb2RuGe2", "space_group": "C2/m", "property": "plasma frequency and Fermi velocity", "method": {"name": "r²SCAN", "program": "Our DFT code and BoltzTraP2 26.3.1", "known_error": "In our tests on 28 metals, its plasma frequencies missed the measured ones by 13% in the median and were mostly too high, most of all in the magnets Fe and FeSn, at 1.7 and 2.6 times the measured."}, "notes": ["BoltzTraP2 interpolated the bands from 2062 irreducible k-points. The sums over the Fermi surface are at 300 K, without spin–orbit coupling. The plasma frequency is Drude's, unscreened. All electrons are taken to have one mean free path λ, which isn't calculated. Correlations that make electrons heavier are left out.", "The remaining notes are on the crystal's structure and ground state.", "Tb is calculated as trivalent, with its 4f electrons held in the core, so their moment and levels are left out. Its PAW file is pslibrary's, regenerated with an added f projector that was set by agreement with VASP."], "values": {"plasma_frequency_eV": 1.98, "rms_fermi_velocity_1e5_m_per_s": 2.35, "resistivity_times_mean_free_path_1e-16_ohm_m2": 32.5, "lowest_plasma_frequency_eV": 1.66, "highest_plasma_frequency_eV": 2.2, "resistivity_times_mean_free_path_along_best_axis_1e-16_ohm_m2": 25.3, "resistivity_times_mean_free_path_along_worst_axis_1e-16_ohm_m2": 44.5}, "structure": {"cell": {"a": 10.789, "b": 4.281, "c": 10.216, "beta": 118.58}, "sites": [["Tb", "4i", 0.0003, 0, 0.1726], ["Tb", "4i", 0.184, 0, 0.6113], ["Ru", "4i", 0.2712, 0, 0.1269], ["Ge", "4i", 0.3528, 0, 0.9347], ["Ge", "4i", 0.4897, 0, 0.6248]], "relaxed_in": "r²SCAN", "starting_structure": "a measured one from the Crystallography Open Database"}, "ground_state": {"method": "r²SCAN", "program": "our DFT code", "energy_above_hull_meV_per_atom": 10, "magnetic_order_without_4f_moments": "none"}, "notes_on_the_results": {"notes": ["The plasma frequency is 2.20 eV along b, 2.05 at 15° from the normal to the bc plane and 1.66 at 15° from c, with a root mean square of 1.98. On their own k-mesh, these sums have 0.56 states per eV and atom at the Fermi level.", "The resistivity times λ is 25.3 × 10⁻¹⁶ Ω m² along b, 33.0 at 10° from the normal to the bc plane and 44.5 at 10° from c, with a harmonic mean of 32.5."]}, "run_times": {"this_property": ["Our DFT code, r²SCAN single point with band energies, 8 runs (10 atoms, 240 k-points): from 14 s (bands at 320 k-points) to 30 s (bands at 1,031 k-points) on 16 vCPUs (AMD EPYC), summing to 2.9 min.", "BoltzTraP2, band interpolation and Boltzmann transport, 4 runs (10 atoms, 6 bands): from 3 s (124 irreducible k-points) to 24 s (2,062 irreducible k-points) on 4 vCPUs (AMD EPYC), summing to 36 s.", "Together these used 49 vCPU-minutes."]}}